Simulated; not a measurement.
{"formula": "C12H8Cl2N2", "space_group": "P2_1/c", "property": "spin–orbit splittings at the band edges", "method": {"name": "r²SCAN with spin–orbit coupling", "program": "dft", "known_error": "In our tests on 11 semiconductors with no atom heavier than tellurium, r²SCAN's split-off energies were typically 5% under the measured ones (in Carrier and Wei, arXiv:cond-mat/0403409), while its gaps are usually too narrow, and its spin splittings have had only one test against measurement (Sakano et al., arXiv:1205.3005)."}, "notes": ["The bands, and so the gap, were made self-consistent with spin–orbit coupling, with no atom moved.", "The crystal has an inversion, which with time reversal keeps every level twofold, so no band's spins are split.", "Coordinates of k are in the reciprocal axes of the conventional cell.", "The remaining notes are on the crystal's structure and ground state.", "In a crystal of molecules, the gap in r²SCAN+rVV10 was typically 35 to 45% narrower than by G₀W₀ in our tests."], "structure": {"cell": {"a": 12.653, "b": 3.739, "c": 11.494, "beta": 105.97}, "sites": [["C", "4e", 0.1176, 0.0143, 0.4456], ["C", "4e", 0.1392, 0.1417, 0.3402], ["C", "4e", 0.2018, 0.6349, 0.0387], ["C", "4e", 0.2451, 0.1211, 0.328], ["C", "4e", 0.3059, 0.6544, 0.0231], ["C", "4e", 0.3292, 0.5303, 0.9186], ["H", "4e", 0.0731, 0.2593, 0.2698], ["H", "4e", 0.1837, 0.7341, 0.1195], ["H", "4e", 0.2633, 0.2235, 0.2474], ["H", "4e", 0.4116, 0.5516, 0.9088], ["N", "4e", 0.0081, 0.0459, 0.4505], ["Cl", "4e", 0.4124, 0.6627, 0.6373]], "relaxed_in": "r²SCAN+rVV10", "starting_structure": "a measured one from the Crystallography Open Database"}, "values": {"r²SCAN_gap_without_the_coupling_eV": 2.03, "r²SCAN_gap_with_the_coupling_eV": 2.03, "valence_top_at": "near k = (0.47, 0.44, 0.06)", "conduction_bottom_at": "near k = (0.19, 0.49, 0.01)", "valence_spin_splitting_meV": 0, "valence_spin_splitting_coefficient_α_eV_Å": 0, "conduction_spin_splitting_meV": 0, "conduction_spin_splitting_coefficient_α_eV_Å": 0}, "ground_state": {"method": "r²SCAN+rVV10", "program": "dft", "energy_above_hull_meV_per_atom": 391, "magnetic_order": "none"}, "notes_on_the_results": {"notes": ["Without the coupling, neither edge is a threefold level that lies clear of the other bands, so no split-off energy is given."]}, "run_times": {"this_property": ["r²SCAN single point (48 atoms, 18 k-points): 13 s on 4 vCPUs (AMD EPYC).", "r²SCAN single point (48 atoms, 72 k-points): 12 s on 16 vCPUs (AMD EPYC).", "r²SCAN single point with band energies, 3 runs (48 atoms, 18 k-points): from 9 s (bands at 15 k-points) to 15 s (bands at 72 k-points) on 16 vCPUs (AMD EPYC), summing to 34 s.", "r²SCAN+SOC single point with band energies (48 atoms, 18 k-points, with a search for the band edges over many further k-points): 24 s on 16 vCPUs (AMD EPYC).", "Together these used 20 vCPU-minutes."]}}